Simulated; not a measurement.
{"formula": "BaSrHfSnO6", "space_group": "F-43m", "property": "surface energy and band edges", "of": {"face": "(2 1 0)", "terminations": ["O (out of BaSrO2), with HfSnO3 (out of HfSnO4) at 0.92 Å and BaSrO2 at 1.85 Å beneath it as cut", "O (out of HfSnO4), with BaSrO (out of BaSrO2) at 0.93 Å and HfSnO4 at 1.85 Å beneath it as cut"]}, "method": {"name": "r²SCAN on a slab", "program": "dft"}, "notes": ["The cut isn't flat, but goes round some atoms.", "The cut breaks 13.2 Ba–O (2.91 Å), 13.2 Sr–O (2.91 Å), 6.6 Sn–O (2.05 Å) and 1.3 Hf–O (2.07 Å) bonds per nm², for the two new faces together.", "The slab's two sides differ, so its energy and stress are their means, and any pair of numbers is in the order of the terminations.", "The slab is bare and stoichiometric. A learned potential (PET-OMat) chose its cut.", "The values leave out spin–orbit coupling.", "The remaining notes are on the crystal's structure and ground state.", "The gap in r²SCAN is typically 20 to 30% too narrow, by our tests."], "caution": "Some of these results are doubtful; see the notes after them.", "values": {"mean_surface_energy_J_per_m2": null, "ionisation_energy_eV": null, "electron_affinity_eV": null}, "structure": {"cell": {"a": 8.242}, "sites": [["Ba", "4a", 0, 0, 0], ["Sr", "4b", 0.5, 0.5, 0.5], ["Hf", "4c", 0.25, 0.25, 0.25], ["Sn", "4d", 0.75, 0.75, 0.75], ["O", "24g", -0.0008, 0.25, 0.25]], "relaxed_in": "r²SCAN", "starting_structure": "a calculated one from the Materials Project", "slab": {"atoms": 90, "thickness_A": 16.6, "surface_cell": {"a": 8.24, "b": 10.09, "gamma": 114.1}}}, "ground_state": {"method": "r²SCAN", "program": "dft", "energy_above_hull_meV_per_atom": 19, "magnetic_order": "none"}, "notes_on_the_results": {"notes": ["As cut, the slab has an electric field inside, from a polar cut or from charge that passes between its sides, and it wasn't relaxed. Another termination of this face needn't have one. Such a field tilts a slab's levels, and makes its energy depend on its thickness. So its figures are unreliable, and none is given as a value."], "on_the_method": {"known_error": "None applies, since it gives no value."}}, "run_times": {"this_property": ["The learned potential PET-OMat, first guess at the structure, which DFT may not use (10 atoms): 10 s on 4 vCPUs (Intel Xeon).", "The learned potential PET-OMat, screening and relaxations of candidate slabs, 4 runs (at most 128 atoms): from 40 s (1 face) to 5.2 min (8 faces) on 16 vCPUs (AMD EPYC), summing to 10 min.", "r²SCAN single point, 11 runs (cell with vacuum): from 29 s (50 atoms, 16 k-points) to 10 min (80 atoms, 60 k-points) on 16 vCPUs (Intel Xeon), summing to 44 min.", "r²SCAN single point, 10 runs: from 8 s (10 atoms, 80 k-points) to 4.5 min (10 atoms, 1,512 k-points) on 4 vCPUs, summing to 14 min.", "r²SCAN relaxation in a fixed cell (30 atoms, 9 k-points, cell with vacuum, 6 steps): 38 s on 4 vCPUs (AMD EPYC 9R45).", "r²SCAN relaxation in a fixed cell, 2 runs (cell with vacuum): 36 s (50 atoms, 9 k-points, 7 steps) and 68 s (60 atoms, 6 k-points, 8 steps) on 16 vCPUs (Intel Xeon).", "r²SCAN relaxation in a fixed cell (40 atoms, 6 k-points, cell with vacuum, 6 steps): 5 s on one H100 GPU.", "r²SCAN single point with band energies, 2 runs (cell with vacuum): 87 s (50 atoms, 16 k-points, bands at 28 k-points) and 2.4 min (60 atoms, 12 k-points, bands at 22 k-points) on 16 vCPUs (Intel Xeon).", "r²SCAN single point with band energies (10 atoms, 4×4×4 k-mesh, bands at 1 k-point): 8 s on 4 vCPUs (Intel Xeon).", "HSE06 single point with band energies (10 atoms, 4×4×4 k-mesh, bands at 1 k-point): 17 s on 16 vCPUs (AMD EPYC).", "HSE06 single point, 2 runs (cell with vacuum): 59 s (30 atoms, 9 k-points) and 84 s (40 atoms, 6 k-points) on 16 vCPUs (Intel Xeon).", "Together these used 18 vCPU-hours and 5 s of an H100.", "These runs were for 6 cuts of its faces together."]}}